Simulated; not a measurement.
{"formula": "NaIBr4", "space_group": "C2/c", "property": "spin–orbit splittings at the band edges", "method": {"name": "r²SCAN with spin–orbit coupling", "program": "dft", "known_error": "In our tests on 11 semiconductors with no atom heavier than tellurium, r²SCAN's split-off energies were typically 5% under the measured ones (in Carrier and Wei, arXiv:cond-mat/0403409), while its gaps are usually too narrow, and its spin splittings have had only one test against measurement (Sakano et al., arXiv:1205.3005)."}, "notes": ["The bands, and so the gap, were made self-consistent with spin–orbit coupling, with no atom moved.", "The crystal has an inversion, which with time reversal keeps every level twofold, so no band's spins are split.", "Coordinates of k are in the reciprocal axes of the conventional cell.", "The remaining notes are on the crystal's structure and ground state.", "The gap of a halide in r²SCAN+rVV10 is typically 25 to 35% too narrow, by our tests.", "With spin–orbit coupling a gap in r²SCAN+rVV10 is usually too narrow, so it needn't be nearer the real one than the gap without."], "caution": "The crystal's structure or ground state is in some doubt; see the notes after the results.", "values": {"r²SCAN_gap_without_the_coupling_eV": 2.01, "r²SCAN_gap_with_the_coupling_eV": 1.88, "valence_top_at": "near k = (0.12, 0.04, −0.29)", "conduction_bottom_at": "zone-boundary point k = (0, 1, 0)", "valence_spin_splitting_meV": 0, "valence_spin_splitting_coefficient_α_eV_Å": 0, "conduction_spin_splitting_meV": 0, "conduction_spin_splitting_coefficient_α_eV_Å": 0}, "structure": {"cell": {"a": 8.027, "b": 14.82, "c": 7.883, "beta": 118.96}, "sites": [["Na", "4e", 0, 0.0607, 0.25], ["I", "4e", 0, 0.5654, 0.25], ["Br", "8f", 0.2383, 0.0685, 0.6841], ["Br", "8f", 0.2499, 0.1915, 0.2119]], "relaxed_in": "r²SCAN+rVV10", "starting_structure": "a calculated one from the Open Quantum Materials Database"}, "ground_state": {"method": "r²SCAN+rVV10", "program": "dft", "energy_above_hull_meV_per_atom": 20, "magnetic_order": "none"}, "notes_on_the_results": {"notes": ["Without the coupling, neither edge is a threefold level that lies clear of the other bands, so no split-off energy is given.", "The remaining notes are on the crystal's structure and ground state.", "The crystal's relaxation moved far from the starting structure."]}, "run_times": {"this_property": ["r²SCAN single point, 2 runs (12 atoms): 12 s (3×3×3 k-mesh) and 31 s (108 k-points) on 4 vCPUs (Intel Xeon).", "r²SCAN single point with band energies, 2 runs (12 atoms, 3×3×3 k-mesh): 7 s (bands at 67 k-points) and 7 s (bands at 59 k-points) on 16 vCPUs (AMD EPYC).", "r²SCAN single point with band energies (12 atoms, 3×3×3 k-mesh, bands at 30 k-points): 30 s on 4 vCPUs (Intel Xeon).", "r²SCAN+SOC single point with band energies (12 atoms, 3×3×3 k-mesh, with a search for the band edges over many further k-points): 12 s on 16 vCPUs (AMD EPYC).", "Together these used 12 vCPU-minutes."]}}